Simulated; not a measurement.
{"formula": "Cs3Cu5O4", "space_group": "P2_1/c", "property": "band gap", "method": {"name": "HSE06, without phonons or spin–orbit coupling, but for the values that name the coupling", "program": "dft", "known_error": "In our tests on 80 compounds of Cu or Ag, HSE06 missed the measured gap by 0.35 eV on average, and was usually too narrow."}, "notes": ["Coordinates of k are in the reciprocal axes of the conventional cell."], "structure": {"cell": {"a": 10.338, "b": 7.524, "c": 14.801, "beta": 106.24}, "sites": [["Cs", "4e", 0.1037, 0.1704, 0.0932], ["Cs", "4e", 0.2764, 0.7011, 0.0817], ["Cs", "4e", 0.3209, 0.0899, 0.8917], ["Cu", "4e", 0.0665, 0.074, 0.3711], ["Cu", "4e", 0.0643, 0.68, 0.74], ["Cu", "4e", 0.2941, 0.5662, 0.8562], ["Cu", "4e", 0.4295, 0.0445, 0.2329], ["Cu", "4e", 0.4716, 0.2057, 0.6276], ["O", "4e", 0.0044, 0.2072, 0.8852], ["O", "4e", 0.1339, 0.6518, 0.8676], ["O", "4e", 0.3995, 0.0742, 0.1074], ["O", "4e", 0.4597, 0.021, 0.3596]], "relaxed_in": "r²SCAN", "starting_structure": "a measured one from the Crystallography Open Database"}, "values": {"band_gap_eV": 3.1, "gap_type": "direct", "valence_top_at": "Γ", "conduction_bottom_at": "Γ", "least_direct_gap_eV": 3.1, "band_gap_with_spin_orbit_eV": 3.09}, "ground_state": {"method": "r²SCAN", "program": "dft", "energy_above_hull_meV_per_atom": 0, "band_gap_eV": 1.98, "magnetic_order": "none"}, "notes_on_the_results": {"notes": ["The valence bands are as high at a point near k = (0.11, 0, 0.44), to within 0.01 eV.", "The gap with spin–orbit coupling is HSE06's, less the 0.01 eV that the coupling takes from the gap in r²SCAN on this structure."]}, "run_times": {"this_property": ["HSE06 single point with band energies (48 atoms, 9 k-points, bands at 1 k-point): 55 s on 32 vCPUs (Intel Xeon).", "r²SCAN+SOC single point with band energies (48 atoms, 12 k-points, with a search for the band edges over many further k-points): 68 s on 16 vCPUs (AMD EPYC).", "Together these used 47 vCPU-minutes.", "Of these, the runs added for a study of the band edges with spin–orbit coupling (methods run: r²SCAN+SOC) used 18 vCPU-minutes.", "A calculation may also rest on runs that weren't added for it."]}}